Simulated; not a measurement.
{"title": "The resistivity that dilute Ar adds to Ir", "method": "Plane-wave PAW DFT in our DFT code, at 570 eV with a Fermi–Dirac smearing of 0.1 eV. In a small cell of 64 sites, r²SCAN relaxed each defect from one or more shaken starts with no symmetry, and the lowest end was searched for lower electronic and magnetic states in each functional but LAK, which is run without spin, and only where r²SCAN finds no moment. A moment that gains under 0.01 eV is dropped. That form, and up to two within 0.2 eV of it, were then relaxed with their symmetry held in a large cell of 216 sites at the crystal's own lattice, which chose between them. The resistivity is that of a lone defect in the infinite metal, to all orders in the large cell's self-consistent potential (on 3×3×3 k-points), and is averaged over its equivalent sites and orientations. One at.% is one defect for each 100 of the crystal's atoms. PBEsol, RPBE and LAK take the same structure, scaled to their own volume of the crystal. It's the cold, dilute limit, with no phonons, clusters or Kondo effect, and with no spin–orbit coupling unless that is named.", "our tests": "In our r²SCAN tests on about ten symmetric defects in six good metals, a denser mesh or a smearing of 0.04 eV changed the resistivity by at most 2%, and a cell of half the size by at most 4% (or 5% for one very weak scatterer). On 28 impurities' places, about twice as many fresh starts of the same kinds found nothing lower by more than about 0.01 eV, but other kinds of start often did. The functionals' spread is no bound on the error. Where H, B, C, N, O, F, P, S, Cl or Ar stands for a host atom, it was also searched from farther off that site. That found a lower form or pair at about one site in five, as their records say. Other guests had that search only in a few roomy hosts. About 600 of the searched sites also had a wider search in VASP, which led to a still lower form or pair at about 4% of them, so some of the rest probably have one too.", "lab check": "This method passed its lab check on elemental metals. The main method differed from the measured residual resistivities of 67 solutes and vacancies, in 12 elemental metals, by 30% on average, where our limit for passing is 35%. The 6 vacancies were off by a factor of 1.6 on average (5 too high), and the 12 solutes in cobalt by a factor of 1.6 on average (11 too low). The worst was a magnetic solute, too low by a factor of 4.9 in r²SCAN, but within a quarter in three other functionals. The main method differed from 6 less certain values, among them Ru's only two, by a factor of 2.3 on average. We found no measurement for Rh, Ir or a compound.", "host": {"formula": "Ir", "structure": "fcc", "space group": "Fm-3m (225)", "a, b and c in r²SCAN, Å": [3.846, 3.846, 3.846]}, "defects": [{"defect": "Ar on the Ir site", "the added resistivity in the dilute limit, in µΩ·cm per at.%, as a mean over directions": {"r²SCAN": 5.27, "PBEsol": 5.26, "RPBE": 5.26, "LAK": 5.44}, "the methods' range, as % of their mean": 3, "that resistivity from the small cell, in r²SCAN": {"relaxed": 5.29, "with the host's atoms left on their sites": 4.64, "relaxed, with spin–orbit coupling": 6.0}, "the relaxed defect, in r²SCAN": {"nearest atoms' distances from it, Å (and those of their sites in the perfect crystal)": ["12 Ir at 2.80 (2.72)"], "largest move of a host atom, Å": 0.08, "swelling of the crystal at a fixed number of sites, Å³, from the stress": 6.4, "Bader charge, e": -0.08}, "search": {"starts": 2, "of which ended in this form": 2}, "doubts": ["Some of these results are doubtful; see the notes after them."], "notes_on_the_results": {"doubts": ["Its r²SCAN energy of formation is about 0.4 eV higher than in the small cell, and so may not have converged."]}}], "series": ["The resistivity of Ar in place of an atom in conductors for wiring", "The resistivity of foreign atoms on the Ir site of Ir"], "structures, in r²SCAN": {"crystal": {"primitive vectors, Å": [[0.0, 1.9228, 1.9228], [1.9228, 0.0, 1.9228], [1.9228, 1.9228, 0.0]], "atoms, Å": ["Ir 0 0 0"], "supercell, in primitive vectors": [[6, 0, 0], [0, 6, 0], [0, 0, 6]]}, "Ar on the Ir site": {"place in the crystal, Å": [0.0, 0.0, 0.0], "nearest atoms, from there": ["Ar 0 0 0", "Ir 1.978 1.978 0", "Ir -1.978 -1.978 0", "Ir 1.978 0 1.978", "Ir 0 -1.978 1.978", "Ir -1.978 0 -1.978", "Ir 0 1.978 -1.978", "Ir 0 1.978 1.978", "Ir -1.978 0 1.978", "Ir -1.978 1.978 0", "Ir 0 -1.978 -1.978", "Ir 1.978 0 -1.978", "Ir 1.978 -1.978 0", "Ir 0 0 3.815", "Ir 0 3.815 0", "Ir -3.815 0 0", "Ir 3.815 0 0", "Ir 0 -3.815 0", "Ir 0 0 -3.815"]}}, "run_times": ["r²SCAN relaxation of the perfect crystal in our DFT code (1 atoms): 4 s on 8 vCPUs (AMD EPYC).", "r²SCAN relaxations from several starts, without symmetry, in our DFT code (64 atoms): 641 s on 16 vCPUs (AMD EPYC).", "r²SCAN search for lower electronic states in our DFT code (64 atoms): 681 s on 16 vCPUs (AMD EPYC).", "PBEsol stresses of the perfect crystal, for its volume, in our DFT code (1 atoms): 7 s on 8 vCPUs (AMD EPYC).", "PBEsol search for lower electronic states in our DFT code (64 atoms): 128 s on 16 vCPUs (AMD EPYC).", "RPBE stresses of the perfect crystal, for its volume, in our DFT code (1 atoms): 7 s on 8 vCPUs (AMD EPYC).", "RPBE search for lower electronic states in our DFT code (64 atoms): 223 s on 16 vCPUs (AMD EPYC).", "r²SCAN relaxation in our DFT code (216 atoms): 170 s on 16 vCPUs (AMD EPYC).", "r²SCAN residual resistivity in our DFT code, 3 runs (64 to 216 atoms): 43 to 426 s each on 16 vCPUs (AMD EPYC).", "PBEsol residual resistivity in our DFT code (216 atoms): 329 s on 16 vCPUs (AMD EPYC).", "RPBE residual resistivity in our DFT code (216 atoms): 304 s on 16 vCPUs (AMD EPYC).", "LAK stresses of the perfect crystal, for its volume, in our DFT code (1 atoms): 8 s on 8 vCPUs (AMD EPYC).", "LAK residual resistivity in our DFT code (216 atoms): 428 s on 16 vCPUs (AMD EPYC).", "r²SCAN+SOC residual resistivity in our DFT code (64 atoms): 277 s on 16 vCPUs (AMD EPYC).", "r²SCAN single point on the perfect supercell in our DFT code, 2 runs (64 to 216 atoms): 8 to 32 s each on 16 vCPUs (AMD EPYC).", "PBEsol single point on the perfect supercell in our DFT code (216 atoms): 30 s on 16 vCPUs (AMD EPYC).", "RPBE single point on the perfect supercell in our DFT code (216 atoms): 29 s on 16 vCPUs (AMD EPYC).", "r²SCAN stresses of the perfect crystal, for its volume, in our DFT code (1 atoms): 6 s on 8 vCPUs (AMD EPYC)."]}